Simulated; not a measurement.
{"step": "Si3H8* → SiH3SiH2SiH2* + H*", "covered_by": "N(CH3)2*, 6 in the cell, or 3.9 a nm²", "face": "NbSi₂(10-12)", "about": "Part of a network of reactions for the thermal atomic layer deposition of NbSi2 on itself. The slab was cut from the crystal at rev-vdW-DF2's lattice (a = 4.810, c = 6.607 Å), and is 7.6 Å thick, with its lowest 52% of atoms held and Si outermost. In rev-vdW-DF2 it had the lowest surface energy, by only 1 to 3%, of 24 endings of 6 low-index faces that aren't polar, each in its smallest cell, at chemical potentials midway between those of the film's equilibria with its two neighbouring solids. In rev-vdW-DF2's tests of this slab with Cl, CO and an adatom, a finer k-mesh than the energies' moved an energy of adsorption by up to 0.006 eV (0.5%), a wider cell (where the site was the same) by 0.01 eV (1.0%), and more held layers by 0.03 eV (2.5%), where the percentages are of those energies' mean size.", "method": "Plane-wave PAW DFT in our DFT code. rev-vdW-DF2 made the structures and vibrations, from starts that learned potentials proposed, and r²SCAN+rVV10, optB88-vdW and RPBE are single points on those structures. optB88-vdW is close kin to rev-vdW-DF2, so their agreement shows little. RPBE has no dispersion, so it binds large fragments too weakly, to the slab and to each other. A star marks what is adsorbed. Energies are electronic, with no zero-point energy unless they say so. PET-MAD ran with D3 dispersion. The slab is Nb27Si60, with its lowest 45 atoms held, in a cell of 1.53 nm² by 25 Å, with a dipole correction. Its k-mesh is 2×2 shifted for structures and 3×3 shifted for energies, which are extrapolated from a Gaussian smearing of 0.2 eV. Each energy had a search for lower electronic states. rev-vdW-DF2's also tested for a magnet, and the other methods have spin only where it found one. In a bond or a structure the slab's atoms are marked (s) and the layer's (l), and z is from the slab's highest atom under the layer alone. Atoms count as bonded within 1.22 times the sum of their covalent radii plus 0.1 Å, and hollows of different stacking aren't told apart. Wavenumbers are with the slab held still, so by the reduced mass the stretch of a bond to one of its atoms is too low, by up to about half where that atom is much the lighter. The layer is held still too, so the stretch of a heavy atom's bond to one of its light atoms can be several times too low. The layer's copies are spectators, and whatever the equation names is added to them. Every structure has that same count, which stay whole on the slab but are arranged anew, and its energy is taken against the layer alone, as its own search arranged it, which needn't be the lowest way. What is added can squeeze the spectators into the rest of a small cell, which can cost more than on a wide face at this coverage. Only a metal atom that is added, bare or in a complex, may bond to spectators, and not if one of its ligands is their like. Any other bond to one counts as another species, and so as another step. Whether such a layer would form, or last at a process's temperature, isn't tested here. Each reactant and product is at its lowest found, in a cell of its own with the whole layer. But Si3H8* was sought by landing the free molecule, so a lower form may lie behind a barrier. A path may pass through such a form, and the values still count from the given one.", "the_layer_alone_in_rev-vdW-DF2": {"copies_by_their_bonds": {"N to 1 Nb and 1 Si": 3, "N to 1 Si": 3}}, "search": "The learned potential PET-MAD began 18 scans and 40 guesses with the bonds half made, tried tops in 64 further arrangements of the spectators, and refined the lowest. DFT tried 3 of its lowest paths, and a lower one may exist. Moves between sites, of the spectators too, are taken to be faster than the step.", "known_errors": ["Against 15 barriers of small molecules on Ru, Rh, Ir and NiAl, derived from measurements (three are those of functionals that match molecular beams, one of them RPBE), the mean absolute error was 0.41 eV (46% of the mean size) in rev-vdW-DF2, 0.50 (55%) in r²SCAN+rVV10, 0.35 (39%) in optB88-vdW and 0.16 (18%) in RPBE. On average rev-vdW-DF2 put the 7 from the gas 0.56 eV (77%) too low, the 5 splittings on the surface 0.29 eV (31%) too low and the 3 recombinations 0.28 eV (22%) too high. In rev-vdW-DF2, 29 differences between them of over 0.2 eV (0.87 on average) were 58% off, and 86% had the right sign. So rev-vdW-DF2 missed our pass mark (0.2 eV and 25%, with differences under 50% off and 85% right in sign). RPBE met it. Trends between faces are barely tested. No measured case had a halogen, a precursor or a large ligand, or was on Mo or a silicide.", "That check is of clean faces. Among spectators only two values were checked, water's binding among O on Ru and CO's barrier to burning among O on Rh (with 0.44 of a layer, against the measured 0.5), and the mean absolute error was 0.18 eV (20% of the mean size) in rev-vdW-DF2, 0.33 (37%) in r²SCAN+rVV10, 0.18 (21%) in optB88-vdW and 0.27 (30%) in RPBE. These are too few for a pass.", "A lower arrangement may exist. A fragment that is no step's reactant has seldom had such a start.", "Of 161 random states and tops on covered faces, a search twice as long from another seed found one lower by over 0.1 eV for 29 (18%), by 1.12 eV at most, and only a higher one for 25. It found one for 1 of the 2 that had none.", "In 14 random cases with no spin in the narrower cells, VASP's r²SCAN+rVV10 gave the saddles' heights over their two ends within 0.008 eV of this program's on average (1.0% of their mean size), and 0.04 eV at worst."], "outcome": "The top is a saddle that was converged on DFT's forces, with a negative curvature along its mode. DFT relaxations from its two sides gave the structures before and after it. Those could stop at 0.05 eV/Å, so either may be a shelf and no true minimum.", "top_above_the_reactants_eV": {"covered": {"rev-vdW-DF2": 0.01, "r²SCAN+rVV10": -0.07, "optB88-vdW": 0.46, "RPBE": 1.07, "range": "1.14 eV, 283% of their mean size (0.53 eV without RPBE)"}, "clean": {"rev-vdW-DF2": 0.03, "r²SCAN+rVV10": 0.04, "optB88-vdW": 0.05, "RPBE": 0.04}}, "top_above_the_free_molecule_eV": {"covered": {"rev-vdW-DF2": -0.42, "r²SCAN+rVV10": -0.52, "optB88-vdW": -0.14, "RPBE": 1.47, "range": "1.99 eV, 312% of their mean size (0.38 eV without RPBE)", "signs": "differ, but only by RPBE's"}, "clean": {"rev-vdW-DF2": -1.5, "r²SCAN+rVV10": -1.55, "optB88-vdW": -1.07, "RPBE": -0.12}}, "top_above_the_products_eV": {"covered": {"rev-vdW-DF2": 0.66, "r²SCAN+rVV10": 0.71, "optB88-vdW": 0.79, "RPBE": 0.48, "range": "0.31 eV, 47% of their mean size (0.13 eV without RPBE)"}, "clean": {"rev-vdW-DF2": 0.81, "r²SCAN+rVV10": 0.93, "optB88-vdW": 0.96, "RPBE": 0.83}}, "reaction_energy_eV": {"covered": {"rev-vdW-DF2": -0.65, "r²SCAN+rVV10": -0.78, "optB88-vdW": -0.33, "RPBE": 0.59, "range": "1.37 eV, 233% of their mean size (0.45 eV without RPBE)", "signs": "differ, but only by RPBE's"}, "clean": {"rev-vdW-DF2": -0.78, "r²SCAN+rVV10": -0.89, "optB88-vdW": -0.91, "RPBE": -0.79}}, "rise_of_the_top_from_the_clean_face_eV": {"rev-vdW-DF2": 1.08, "r²SCAN+rVV10": 1.03, "optB88-vdW": 0.93, "RPBE": 1.59, "range": "0.66 eV, 57% of their mean size (0.15 eV without RPBE)", "signs": "agree"}, "rates": {"about": "By transition-state theory, at kT/h over the highest in free energy of the top and the two sides, with no tunnelling, diffusion or count of equivalent paths. Where two fragments meet, a constant is per site, and is to be multiplied by both coverages. The adsorbate's atoms vibrate harmonically on a rigid slab, with imaginary modes and those under 50 cm⁻¹ raised to that, which understates the entropy of what is loosely bound. They leave out the layer's own vibrations and the entropy of its arrangements.", "°C": [200, 300, 400], "forward": {"rev-vdW-DF2_zero_point_change_to_the_top_eV": -0.11, "rev-vdW-DF2_prefactor_over_the_top_at_300_°C_per_s": "5.6e+09", "log10_rate_constant_per_s": {"rev-vdW-DF2": [10.9, 10.6, 10.4], "r²SCAN+rVV10": [11.8, 11.4, 11.1], "optB88-vdW": [6.1, 6.7, 7.1], "RPBE": [-0.4, 1.3, 2.5], "range": [12.2, 10.1, 8.6], "range_without_RPBE": [5.7, 4.7, 4.0]}}, "backward": {"rev-vdW-DF2_zero_point_change_to_the_top_eV": -0.06, "rev-vdW-DF2_prefactor_over_the_top_at_300_°C_per_s": "2.0e+12", "log10_rate_constant_per_s": {"rev-vdW-DF2": [5.9, 7.0, 7.8], "r²SCAN+rVV10": [5.4, 6.6, 7.5], "optB88-vdW": [4.6, 5.9, 6.9], "RPBE": [7.8, 8.6, 9.2], "range": [3.2, 2.7, 2.3], "range_without_RPBE": [1.3, 1.1, 0.9]}}, "from_the_gas": {"about": "Of an ideal gas that is trapped at every collision, and then either leaves or takes this step, on 15 sites a nm². It assumes a free way to where the path begins, which may be a ready hole in the layer, so the real chance may be orders of magnitude lower.", "collisions_per_site_and_s_at_10_Pa": [8400.0, 7600.0, 7000.0], "log10_chance_per_collision_if_the_way_in_is_free": {"rev-vdW-DF2": [-1.7, -2.6, -3.1], "r²SCAN+rVV10": [-0.8, -1.7, -2.4], "optB88-vdW": [-4.7, -5.1, -5.2], "RPBE": [-21.9, -19.2, -17.3], "range": [21.1, 17.5, 14.9], "range_without_RPBE": [3.9, 3.4, 2.8]}}}, "in_rev-vdW-DF2": {"apart": {"Si3H8*": "it lies clear of the slab", "H*": "H to 1 Nb and 1 Si", "SiH3SiH2SiH2*": "Si to 1 Nb and 1 Si; Si to 2 Nb and 1 Si; H to 1 Nb"}, "along_the_path": {"before": {"eV_against_the_top_on_the_structures_mesh": -0.01, "parting_Si8–H9_Å": 1.86, "bonded": "Si to 2 Nb and 1 Si (×2); H to 1 Nb (×4)"}, "top": {"eV_against_the_top_on_the_structures_mesh": 0.0, "parting_Si8–H9_Å": 2.04, "bonded": "Si to 2 Nb and 1 Si (×2); H to 1 Nb (×4)"}, "after": {"eV_against_the_top_on_the_structures_mesh": -0.16, "parting_Si8–H9_Å": 2.98, "bonded": "Si to 2 Nb and 1 Si (×2); H to 1 Nb (×3); H to 1 Nb and 1 Si"}}, "at_the_top": {"bonds_to_the_slab_Å": {"Si1–Si(s)": [2.52], "Si1–Nb(s)": [2.66, 2.72], "H2–Nb(s)": [1.89], "H3–Nb(s)": [1.92], "Si8–Nb(s)": [2.57, 2.83], "Si8–Si(s)": [2.77], "H9–Nb(s)": [1.82], "H11–Nb(s)": [1.95]}, "own_bonds_Å": {"Si1–H2": 1.7, "Si1–H3": 1.71, "Si1–H4": 1.49, "Si1–Si5": 2.41, "Si5–H6": 1.51, "Si5–H7": 1.51, "Si5–Si8": 2.39, "Si8–H10": 1.51, "Si8–H11": 1.62}, "bader_charge_e": -1.07, "bader_charges_e": {"Si1": 1.28, "Si5": 1.12, "Si8": 1.1}, "work_function_eV": {"the_layer_alone": 3.46, "with_it": 3.78}, "wavenumbers_cm-1": "267i 92 135 141 163 179 264 296 353 376 392 421 445 484 536 568 595 621 709 722 734 864 1018 1139 1330 1419 1465 1480 1683 2043 2052 2066 2140", "to_the_nearest_spectators_Å": ["H4–H(l) 1.90", "H11–H(l) 1.97", "H10–H(l) 2.03"], "structure_Å": "Si1 0.00 0.00 0.95; H2 -0.87 1.38 0.46; H3 0.88 -1.46 0.96; H4 -0.98 -0.33 2.04; Si5 1.31 1.65 2.11; H6 0.23 2.44 2.81; H7 2.20 1.07 3.18; Si8 2.91 2.97 0.93; H9 4.44 1.63 0.79; H10 3.64 3.53 2.12; H11 2.35 4.44 0.54; Nb(s) -0.56 1.12 -1.39; Nb(s) 0.86 -1.77 -0.93; Si(s) 1.94 0.54 -0.55; Nb(s) 2.69 4.60 -1.38; Nb(s) 4.13 1.77 -1.00; Si(s) 5.06 4.12 -0.39; H(l) -2.36 -1.23 2.98; H(l) 1.27 5.99 1.09; H(l) 5.60 3.09 2.41"}}, "notes": ["Si3H8* is bound differently on the clean face (Si to 2 Nb and 1 Si (×2); H to 1 Nb (×4); Si to 1 Si), so the two faces' values are of unlike states.", "Where a top lies below the reactants or the products, the barrier is only the rise to the higher of those.", "In RPBE the reactant lies above the free molecule at this structure, so barriers and rates from that state mean little there."], "doubts": ["The barrier to getting through the layer from the gas has no estimate here, and may be what limits this step.", "Some of these results are doubtful; see the notes after them."], "notes_on_the_results": {"doubts": ["In rev-vdW-DF2 2 of 5 starts of Si3H8* didn't stay as they were. The lowest of those became SiH3SiH2SiH2* + H*, 0.05 eV above the given state, which may be short-lived.", "On PET-MAD 6 of 56 starts of Si3H8* broke up, so it may split where it reaches the slab, as most of those starts put it in a ready hole in the layer. Its state is only the lowest that stayed whole.", "In rev-vdW-DF2 2 of 5 starts of Si3H8* on the clean face didn't stay as they were. The lowest of those became SiH3SiH2* + SiH2* + H*, 0.49 eV below the given state, which may be short-lived.", "On PET-MAD 33 of 112 starts of Si3H8* on the clean face broke up, so it may split as it lands. Its state is only the lowest that stayed whole.", "In rev-vdW-DF2 2 of 5 starts of SiH3SiH2SiH2* didn't stay as they were. The lowest of those became SiH3SiHSiH2* + H*, 0.15 eV below the given state, which may be short-lived.", "In rev-vdW-DF2 2 of 6 starts of SiH3SiH2SiH2* on the clean face didn't stay as they were. The lowest of those became SiH2SiH2* + SiH3*, 0.62 eV below the given state, which may be short-lived.", "The top, with the layer, moves an atom of the slab by about 0.88 Å, so it doesn't simply lie on the face as that was cut."]}, "run_times": ["a search for a fragment's layers with the learned potential PET-MAD (195 atoms): 8,173 s on 16 vCPUs (AMD EPYC).", "anneals by molecular dynamics, and relaxations with a learned potential, and not DFT (141 atoms): 118 s on one shared H100.", "relaxations with a learned potential, and not DFT (141 atoms): 2 s on one shared H100.", "rev-vdW-DF2 relaxation of a slab in our DFT code, 5 runs (141 atoms): 140 to 389 s each on 16 vCPUs (AMD EPYC, Intel Xeon).", "rev-vdW-DF2 single point on a slab in our DFT code, with a search for lower electronic states, 3 runs (141 to 152 atoms): 25 to 392 s each on 16 vCPUs (AMD EPYC, Intel Xeon).", "a search for a fragment's poses with the learned potential PET-MAD (98 atoms): 1,390 s on 16 vCPUs (AMD EPYC).", "a search for a step's saddles with the learned potential PET-MAD, 2 runs (98 to 152 atoms): 748 to 1,043 s each on 16 vCPUs (AMD EPYC).", "a search for a fragment's poses among spectators with the learned potential PET-MAD (152 atoms): 2,271 s on 16 vCPUs (Intel Xeon).", "rev-vdW-DF2 search for a saddle and its ends in our DFT code, with the learned potential PET-MAD choosing the steps (152 atoms): 1,391 s on 16 vCPUs (Intel Xeon).", "r²SCAN+rVV10 single point on a slab in our DFT code, with a search for lower electronic states, 2 runs (141 to 152 atoms): 207 to 260 s each on 16 vCPUs (AMD EPYC, Intel Xeon).", "optB88-vdW single point on a slab in our DFT code, with a search for lower electronic states, 2 runs (141 to 152 atoms): 76 to 188 s each on 16 vCPUs (AMD EPYC, Intel Xeon).", "RPBE single point on a slab in our DFT code, with a search for lower electronic states, 2 runs (141 to 152 atoms): 40 to 77 s each on 16 vCPUs (AMD EPYC).", "rev-vdW-DF2 force constants of an adsorbate by finite differences in our DFT code, 2 runs (152 atoms): 398 to 935 s each on 16 vCPUs (AMD EPYC, Intel Xeon)."]}